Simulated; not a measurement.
{"formula": "Sc6Cu5Ge", "space_group": "Immm", "property": "plasma frequency and Fermi velocity", "method": {"name": "r²SCAN", "program": "The DFT code and BoltzTraP2 26.3.1", "known_error": "In our tests on 28 metals, its plasma frequencies missed the measured ones by 13% in the median and were mostly too high, most of all in the magnets Fe and FeSn, at 1.7 and 2.6 times the measured."}, "notes": ["BoltzTraP2 interpolated the bands from 3306 irreducible k-points. The sums over the Fermi surface are at 300 K, without spin–orbit coupling. The plasma frequency is Drude's, unscreened. All electrons are taken to have one mean free path λ, which isn't calculated. Correlations that make electrons heavier are left out."], "structure": {"cell": {"a": 4.588, "b": 6.514, "c": 13.85}, "sites": [["Sc", "4g", 0, 0.2453, 0], ["Sc", "8l", 0, 0.2526, 0.3315], ["Cu", "2b", 0, 0.5, 0.5], ["Cu", "4i", 0, 0, 0.1657], ["Cu", "4j", 0.5, 0, 0.3282], ["Ge", "2c", 0.5, 0.5, 0]], "relaxed_in": "r²SCAN", "starting_structure": "a calculated one from the Alexandria database"}, "values": {"plasma_frequency_eV": 3.63, "rms_fermi_velocity_1e5_m_per_s": 3.76, "resistivity_times_mean_free_path_1e-16_ohm_m2": 14.8, "lowest_plasma_frequency_eV": 3.01, "highest_plasma_frequency_eV": 4.0, "resistivity_times_mean_free_path_along_best_axis_1e-16_ohm_m2": 12.8, "resistivity_times_mean_free_path_along_worst_axis_1e-16_ohm_m2": 20.4}, "ground_state": {"method": "r²SCAN", "program": "dft", "energy_above_hull_meV_per_atom": 37, "magnetic_order": "none"}, "notes_on_the_results": {"notes": ["The plasma frequency is 4.00 eV along c, 3.81 along a and 3.01 along b, with a root mean square of 3.63. On their own k-mesh, these sums have 0.62 states per eV and atom at the Fermi level.", "The resistivity times λ is 12.8 × 10⁻¹⁶ Ω m² along c, 13.3 along a and 20.4 along b, with a harmonic mean of 14.8."]}, "run_times": {"this_property": ["r²SCAN single point with band energies, 13 runs (12 atoms, 240 k-points): from 10 s (bands at 66 k-points) to 34 s (bands at 826 k-points) on 16 vCPUs, summing to 5.5 min.", "BoltzTraP2, band interpolation and Boltzmann transport, 4 runs (12 atoms): from 3 s (7 bands, 66 irreducible k-points) to 8 s (8 bands, 1,178 irreducible k-points) on 4 vCPUs (AMD EPYC), summing to 18 s.", "BoltzTraP2, band interpolation and Boltzmann transport (12 atoms, 8 bands, 3,306 irreducible k-points): 57 s on 32 vCPUs (AMD EPYC).", "Together these used 2.0 vCPU-hours."]}}